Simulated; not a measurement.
{"formula": "Ag3SbF12", "space_group": "P-1", "property": "relaxed structure and formation energy", "method": {"name": "r²SCAN", "program": "dft", "known_error": "On oxides and halides in our tests, it missed measured formation enthalpies by 0.07 eV per atom and volumes by 1% on average. Its competing phases and elements may have used any of our builds. Put on one zero, their energies agreed within 0.13 meV per atom in nine of ten, but about one magnetic run in fifty ended in another state."}, "notes": ["A learned potential took the relaxation's first steps, and DFT finished it. No distortion of lower symmetry was looked for, except any that an order of spins or orbitals brings, so the crystal may be unstable against one.", "The values with spin–orbit coupling rest on a further run, with no atom moved and the spins started along c. All the others leave it out.", "The hull is built from a list of measured and predicted phases of these elements, in the same method. Most of those were relaxed by a learned potential and then loosely by DFT, which in a few left the potential's cell as it was.", "In our tests the cohesive energies of 22 transition metals missed by 0.4 eV per atom on average, and a compound carries its elements' errors in proportion.", "A label such as Ag1 counts that element's sites, in the structure's order.", "The formation energy is relative to fcc Ag, rhombohedral Sb and F₂ molecules.", "Our list of phases has no other structure of this formula, so none was compared.", "r²SCAN can choose the wrong magnetic order, or give one to a crystal that really has none."], "caution": "Some of these results are doubtful; see the notes after them.", "structure": {"cell": {"a": 5.321, "b": 5.751, "c": 7.857, "alpha": 80.23, "beta": 84.71, "gamma": 87.17}, "sites": [["Ag", "1a", 0, 0, 0], ["Ag", "1b", 0, 0, 0.5], ["Ag", "1e", 0.5, 0.5, 0], ["Sb", "1h", 0.5, 0.5, 0.5], ["F", "2i", 0.1045, 0.0048, 0.7432], ["F", "2i", 0.186, 0.6654, 0.0718], ["F", "2i", 0.2332, 0.3583, 0.414], ["F", "2i", 0.336, 0.2019, 0.0571], ["F", "2i", 0.2991, 0.5129, 0.708], ["F", "2i", 0.3686, 0.8062, 0.4087]], "relaxed_in": "r²SCAN", "before_relaxation": {"source": "a guess, made by putting other elements into another crystal's structure, and relaxing or resizing it with learned potentials", "space_group": "P-1", "cell": {"a": 5.315, "b": 5.679, "c": 7.937, "alpha": 82.59, "beta": 88.54, "gamma": 89.29}, "sites": [["Ag", "1a", 0, 0, 0], ["Ag", "1b", 0, 0, 0.5], ["Ag", "1e", 0.5, 0.5, 0], ["Sb", "1h", 0.5, 0.5, 0.5], ["F", "2i", 0.0907, 0.0097, 0.7513], ["F", "2i", 0.1987, 0.6774, 0.0675], ["F", "2i", 0.2097, 0.3654, 0.4144], ["F", "2i", 0.3223, 0.1973, 0.0593], ["F", "2i", 0.3247, 0.5152, 0.7084], ["F", "2i", 0.3787, 0.8116, 0.4215]]}}, "values": {"formation_energy_eV_per_atom": -1.725, "energy_above_hull_meV_per_atom": 2, "cohesive_energy_eV_per_atom": 3.08, "band_gap_eV": 0.22, "gap_is_direct": false, "least_direct_gap_eV": 0.4, "density_g_per_cm3": 4.74, "volume_Å3_per_atom": 14.74, "magnetic_order": "ferrimagnetic", "kind_of_order_is_decided_in_this_method": true, "net_moment_μB_per_formula_unit": 0.0, "formation_energy_with_spin_orbit_eV_per_atom": -1.725, "band_gap_with_spin_orbit_eV": 0.21, "dimensions_of_bonding": 3, "is_polar": false, "nearest_neighbours_Å": {"Sb–F": 1.88, "Ag–F": 1.93}, "neighbours": {"Ag1": "6 F (2 at 2.04, 2 at 2.13 and 2 at 2.30 Å) [AgF₆ octahedron, uneven bonds, angles 83 to 97°]", "Ag2": "6 F (2 at 2.04, 2 at 2.32 and 2 at 2.42 Å, the nearest two 180° apart) [AgF₆ octahedron, uneven bonds, angles 85 to 95°]", "Ag3": "6 F (2 at 1.93, 2 at 1.97 and 2 at 2.61 Å)", "Sb": "6 F (2 at 1.88, 2 at 1.90 and 2 at 1.91 Å) [SbF₆ octahedron]", "F1 and F2": "2 Ag at 1.97 to 2.13 Å (137 to 148° apart)", "F3 and F5": "1 Sb at 1.88 to 1.90 Å and 1 Ag at 2.42 to 2.61 Å (Sb–F–Ag 121 to 136°)", "F4": "2 Ag at 1.93 and 2.30 Å (143° apart)", "F6": "1 Sb at 1.91 Å and 1 Ag at 2.32 Å (Sb–F–Ag 129°)"}, "shortest_distances_of_other_pairs_Å": {"Ag–Ag": 3.82, "Ag–Sb": 3.82}, "lowest_mixture_of_other_formulas": [{"formula": "AgSbF7", "space_group": "Pnma", "share_of_atoms": 0.562, "formation_energy_eV_per_atom": -2.097, "structure_is_by_analogy": true}, {"formula": "Ag2F5", "space_group": "P-1", "share_of_atoms": 0.438, "formation_energy_eV_per_atom": -1.251, "structure_is_from": "the Materials Project"}], "energy_above_that_mixture_meV_per_atom": 2}, "notes_on_the_results": {"notes": ["Through its 6 F, Ag1 shares corners with 6 Ag (Ag–F–Ag 137 to 148°). Through its 6 F, Ag2 shares corners with 2 Ag (Ag–F–Ag 148°) and 4 Sb. Through its 6 F, Ag3 shares corners with 4 Ag (Ag–F–Ag 137 to 143°) and 2 Sb. Through its 6 F, Sb shares corners with 6 Ag.", "Its opposed Ag moments are equal, as in an antiferromagnet, and it counts as ferrimagnetic only because no symmetry relates their sites.", "The band gap runs from the top of the valence bands at a point near k = (0.43, 0.35, −0.03) in the spin of the negative moments to the bottom of the conduction bands at the zone-boundary point k = (0, 0, 0.5) in the other. The least direct gap within one spin lies at the zone-boundary point k = (0, 0, 0.5). Here k is in the reciprocal axes of the conventional cell.", "Spin–orbit coupling changes the gap by at most a third, and on average narrows the direct gaps by under a third of the least one, so the bands are taken not to be inverted by it.", "Without a U, the gap in r²SCAN of a compound with moments on an open d shell can be several times too narrow."]}, "run_times": {"relaxation_and_ground_state": ["The learned potential PET-MAD, first guess at the structure, which DFT may not use (16 atoms): 12 s on 4 vCPUs (AMD EPYC).", "r²SCAN single point, 4 runs (spin-polarised): from 26 s (16 atoms, 48 k-points) to 58 s (32 atoms, 48 k-points, light settings) on 16 vCPUs (AMD EPYC), summing to 2.8 min.", "r²SCAN relaxation, 2 runs (spin-polarised): 65 s (16 atoms, 168 k-points, 9 steps) and 84 s (32 atoms, 48 k-points, 10 steps) on 16 vCPUs (AMD EPYC).", "r²SCAN single point, 17 runs (spin-polarised): from 9 s (16 atoms, 96 k-points, light settings) to 63 s (32 atoms, 84 k-points) on 16 vCPUs (AMD EPYC), summing to 7.1 min.", "r²SCAN single point (16 atoms, 80 k-points, light settings): 16 s on 4 vCPUs (AMD EPYC).", "r²SCAN single point with band energies, 6 runs (16 atoms, spin-polarised): from 11 s (60 k-points, bands at 18 k-points) to 38 s (168 k-points, bands at 306 k-points) on 16 vCPUs (AMD EPYC), summing to 2.4 min.", "r²SCAN+SOC single point with band energies, 2 runs (16 atoms, 60 k-points): 3.0 min (bands at 18 k-points) and 12 min (with a search for the band edges over many further k-points) on 16 vCPUs (AMD EPYC).", "Together these used 7.8 vCPU-hours."]}}